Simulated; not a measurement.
{"formula": "Sr2H3Cl", "space_group": "P-3m1", "property": "spin–orbit splittings at the band edges", "method": {"name": "r²SCAN with spin–orbit coupling", "program": "dft", "known_error": "In our tests on 11 semiconductors with no atom heavier than tellurium, r²SCAN's split-off energies were typically 5% under the measured ones (in Carrier and Wei, arXiv:cond-mat/0403409), while its gaps are usually too narrow, and its spin splittings have had only one test against measurement (Sakano et al., arXiv:1205.3005)."}, "notes": ["The bands, and so the gap, were made self-consistent with spin–orbit coupling, with no atom moved.", "The crystal has an inversion, which with time reversal keeps every level twofold, so no band's spins are split.", "The remaining notes are on the crystal's structure and ground state.", "The gap in r²SCAN is typically 20 to 30% too narrow, by our tests."], "structure": {"cell": {"a": 4.123, "c": 6.909}, "sites": [["Sr", "2d", "1/3", "2/3", 0.2011], ["H", "1a", 0, 0, 0], ["H", "2d", "1/3", "2/3", 0.8406], ["Cl", "1b", 0, 0, 0.5]], "relaxed_in": "r²SCAN", "starting_structure": "a calculated one, made by putting other elements into a structure from the Materials Project or the Crystallography Open Database and relaxing it with the learned potential PET-OMat"}, "values": {"r²SCAN_gap_without_the_coupling_eV": 2.53, "r²SCAN_gap_with_the_coupling_eV": 2.53, "valence_top_at": "A", "conduction_bottom_at": "L", "valence_spin_splitting_meV": 0, "valence_spin_splitting_coefficient_α_eV_Å": 0, "conduction_spin_splitting_meV": 0, "conduction_spin_splitting_coefficient_α_eV_Å": 0}, "ground_state": {"method": "r²SCAN", "program": "dft", "energy_above_hull_meV_per_atom": 17, "magnetic_order": "none"}, "notes_on_the_results": {"notes": ["Without the coupling, neither edge is a threefold level that lies clear of the other bands, so no split-off energy is given."]}, "run_times": {"this_property": ["r²SCAN+SOC single point with band energies (6 atoms, 144 k-points, with a search for the band edges over many further k-points): 3 s on 16 vCPUs (AMD EPYC)."]}}